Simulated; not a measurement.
{"formula": "Pr2Co2SiC", "space_group": "Immm", "property": "Bader charges", "method": {"name": "r²SCAN, with Bader's analysis of the density", "program": "our DFT code", "known_error": "In our tests on ten compounds of lanthanides with 4f in the core, our DFT code's charge on the lanthanide was 0.03 to 0.08 e higher than VASP's, and no other element's differed by more."}, "notes": ["A Bader charge is not an oxidation state: in a salt it's usually smaller, and in an alloy it also counts how the atoms share the space.", "Our own script averages the atoms' charges, and gives any maximum of the density on a bond between two like atoms of a non-metal or metalloid to those atoms.", "Electrons between the atoms, as in an electride, count as an atom's unless the density has a maximum there.", "The remaining notes are on the crystal's structure and ground state.", "Pr is calculated as trivalent, with its 4f electrons held in the core, so their moment and levels are left out. Its PAW file is pslibrary's, regenerated with an added f projector that was set by agreement with VASP.", "r²SCAN can give a metal moments that are too large, or that the real one lacks, and can choose the wrong order."], "structure": {"cell": {"a": 3.918, "b": 6.055, "c": 9.14}, "sites": [["Pr", "4i", 0, 0, 0.3095], ["Co", "4g", 0, 0.2066, 0], ["Si", "2b", 0, 0.5, 0.5], ["C", "2d", 0.5, 0, 0.5]], "relaxed_in": "r²SCAN", "starting_structure": "a measured one from the Crystallography Open Database"}, "values": {"mean_charges_e": {"Pr": 1.49, "Co": -0.5, "Si": -0.52, "C": -1.45}, "mean_basin_volumes_Å3": {"Pr": 21.3, "Co": 16.0, "Si": 20.9, "C": 12.8}}, "ground_state": {"method": "r²SCAN", "program": "our DFT code", "energy_above_hull_meV_per_atom": 0, "magnetic_order_without_4f_moments": "antiferromagnetic"}, "run_times": {"this_property": ["Our DFT code, r²SCAN single point with Bader charges (12 atoms, 512 k-points, spin-polarised): 75 s on 16 vCPUs (AMD EPYC)."]}}